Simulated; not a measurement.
{"formula": "LaSb3", "space_group": "C2/m", "property": "relaxed structure and formation energy", "method": {"name": "r²SCAN+rVV10", "program": "dft"}, "notes": ["A learned potential took the relaxation's first steps, and DFT finished it. No distortion of lower symmetry was looked for, except any that an order of spins or orbitals brings, so the crystal may be unstable against one.", "The values with spin–orbit coupling rest on a further run, with no atom moved. All the others leave it out.", "The hull is built from a list of measured and predicted phases of these elements, in the same method. Most of those were relaxed by a learned potential and then loosely by DFT, which in a few left the potential's cell as it was.", "The states at the Fermi level are averaged over about 0.1 eV.", "A label such as Sb1 counts that element's sites, in the structure's order.", "The formation energy is relative to double hcp La and rhombohedral Sb."], "values": {"formation_energy_eV_per_atom": -0.721, "energy_above_hull_meV_per_atom": 61, "cohesive_energy_eV_per_atom": 3.88, "band_gap_eV": 0.0, "states_at_fermi_level_per_eV_per_atom": 0.36, "unenhanced_sommerfeld_coefficient_mJ_per_K2_per_mol_of_atoms": 0.85, "density_g_per_cm3": 6.99, "volume_Å3_per_atom": 29.95, "magnetic_order": "none", "formation_energy_with_spin_orbit_eV_per_atom": -0.723, "band_gap_with_spin_orbit_eV": 0.0, "states_at_fermi_level_with_spin_orbit_per_eV_per_atom": 0.36, "dimensions_of_bonding": 3, "is_polar": false, "nearest_neighbours_Å": {"Sb–Sb": 2.88, "La–Sb": 3.33}, "neighbours": {"La": "10 Sb at 3.33 to 3.54 Å", "Sb1": "4 Sb (1 at 2.88, 2 at 2.93 and 1 at 3.18 Å) and 2 La at 3.33 and 3.54 Å", "Sb2": "4 Sb at 2.93 to 3.48 Å and 4 La at 3.36 to 3.53 Å"}, "lowest_mixture_of_other_formulas": [{"formula": "LaSb2", "space_group": "Cmce", "share_of_atoms": 0.75, "formation_energy_eV_per_atom": -1.043, "structure_is_from": "the Materials Project"}, {"formula": "Sb", "share_of_atoms": 0.25}], "energy_above_that_mixture_meV_per_atom": 61}, "structure": {"cell": {"a": 9.962, "b": 8.477, "c": 6.032, "beta": 109.85}, "sites": [["La", "4i", 0.1743, 0, 0.3129], ["Sb", "4i", 0.486, 0, 0.7545], ["Sb", "8j", 0.1317, 0.1974, 0.777]], "relaxed_in": "r²SCAN+rVV10", "before_relaxation": {"source": "a calculated one from the Alexandria database", "space_group": "C2/m", "cell": {"a": 10.001, "b": 8.535, "c": 6.06, "beta": 109.66}, "sites": [["La", "4i", 0.1744, 0, 0.3105], ["Sb", "4i", 0.4849, 0, 0.7525], ["Sb", "8j", 0.1332, 0.1948, 0.776]]}}, "notes_on_the_results": {"notes": ["Another structure of this formula, one built by analogy with a form of LaBi₃, in space group Pm-3m, lies 47 meV per atom above the crystal.", "No moments survive from a start with parallel spins."], "on_the_method": {"known_error": "On compounds with a large volume per atom in our tests, it missed measured formation enthalpies by 0.06 eV per atom and volumes by 1.7% on average. Its competing phases and elements may have used any of our builds. Put on one zero, their energies agreed within 0.13 meV per atom in nine of ten, but about one magnetic run in fifty ended in another state."}}, "run_times": {"relaxation_and_ground_state": ["The learned potential PET-MAD, first guess at the structure, which DFT may not use (8 atoms): 10 s on 4 vCPUs (Intel Xeon).", "r²SCAN+rVV10 single point, 2 runs (8 atoms): 18 s (45 k-points, spin-polarised) and 18 s (147 k-points, light settings) on 4 vCPUs (Intel Xeon).", "r²SCAN+rVV10 single point, 2 runs (8 atoms): 5 s (400 k-points) and 8 s (147 k-points, spin-polarised, light settings) on 16 vCPUs.", "r²SCAN+rVV10 relaxation (8 atoms, 144 k-points, 6 steps): 6 s on 16 vCPUs (AMD EPYC).", "r²SCAN+rVV10 single point with band energies (8 atoms, 180 k-points, bands at 266 k-points): 21 s on 16 vCPUs (Intel Xeon).", "r²SCAN+rVV10 single point with density of states (8 atoms, 75 k-points, 600-point k-mesh for the density of states): 11 s on 16 vCPUs (Intel Xeon).", "r²SCAN+rVV10+SOC single point with density of states (8 atoms, 75 k-points, 600-point k-mesh for the density of states): 35 s on 16 vCPUs (Intel Xeon).", "Together these used 26 vCPU-minutes."]}}